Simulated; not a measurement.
{"formula": "Pd6Sb2P", "space_group": "P-62m", "property": "optical response and colour of a metal", "method": {"name": "r²SCAN", "program": "dft", "known_error": "In our tests on 21 metals, its reflectance near 633 nm missed the measured one by 4 percentage points in the median, but by 19 to 28 in copper, TiN and AuAl₂, and in an earlier test by 38 in VN."}, "notes": ["The spectrum is that of independent particles, without local fields or spin–orbit coupling. The free electrons' damping isn't calculated, but taken as 0.1 eV. The transitions between bands are smeared by 0.1 eV, and their lifetimes, which would smooth peaks and dips, are left out.", "A reflectance is a flat surface's at normal incidence, and the colour is that of its mirror reflection in daylight. They and ε are means over polarisations. The film is free-standing and has that mean ε, and the sunlight is AM1.5G. The sphere is far smaller than the wavelength, and a value for a range is a mean over photon energy.", "The lowest plasmon is taken as the first energy at which ε₁ rises through zero with an ε₂ under 2, or under 5 if that zero is sharp. The strongest peak of energy loss can lie far higher. Over 8 eV ε₁ often grazes zero, so the plasmon can be many eV wide, and another zero could have counted. Its energy hasn't been tested against measurement."], "structure": {"cell": {"a": 6.888, "c": 3.633}, "sites": [["Pd", "3f", 0.2429, 0, 0], ["Pd", "3g", 0.621, 0, 0.5], ["Sb", "2c", "1/3", "2/3", 0], ["P", "1b", 0, 0, 0.5]], "relaxed_in": "r²SCAN", "starting_structure": "a calculated one from the Alexandria database"}, "values": {"unscreened_plasma_energy_of_free_electrons_eV": 4.51, "polarisation_of_plasmon_and_onset": "none, as they are those of the mean ε", "lowest_plasmon_eV": 16.24, "interband_onset_eV": null, "reflectance_percent": {"450 nm": 49, "550 nm": 56, "633 nm": 58, "650 nm": 58}, "permittivity_at_633_nm": {"ε1": -3.6, "ε2": 22}, "interband_ε2": {"0.5 eV": 77, "0.75 eV": 26, "1 eV": 18, "1.25 eV": 20, "1.5 eV": 24, "2 eV": 21, "3 eV": 12, "5 eV": 6.3}, "plasmonic_quality_−ε1/ε2_at_633_nm": 0.17, "colour_CIELAB": {"L*": 79, "a*": 1, "b*": 6, "C*": 6}, "sunlight_absorbed_by_an_opaque_piece_percent": 40, "daylight_through_a_10_nm_film_percent": 26, "width_of_hyperbolic_range_eV": 0.0, "absorption_of_a_small_sphere_in_water_um2_per_um3": {"400 to 700 nm": 18, "700 to 1350 nm": 5.9}, "mean_interband_ε2_from_800_to_2500_nm": 27}, "ground_state": {"method": "r²SCAN", "program": "dft", "energy_above_hull_meV_per_atom": 56, "magnetic_order": "none"}, "notes_on_the_results": {"notes": ["The free electrons' plasma energy is 4.51 eV (4.5 across c and 4.6 along c). The mean ε₁ first rises through zero at 1.33 eV, but with an ε₂ of 21 that is too damped to count as a plasmon. The lowest zero that is sharp, or has little loss, is the plasmon at 16.24 eV.", "Up to 8 eV, the mean ε₂ of the transitions between bands has a local peak of 26 at 1.6 eV. It is already over 1 at 0.3 eV, the lowest energy that is looked at, so no onset is given. A clear window, in which it stays under 1 just above the plasmon, is looked for only where the plasmon lies under 5 eV.", "At 633 nm, depending on the polarisation, it reflects 60% across c and 53% along c, a contrast of 7 points.", "The absorption of a small sphere of it in water has no strong, clear peak between 0.5 and 5 eV, but rises to 65 μm² per μm³ by 5 eV. The sphere's plasmon needs ε₁ near −3.5 and a small ε₂.", "From 4.84 eV to 5.65 eV, ε₁ is negative for one polarisation and positive for another, and that is the widest of several such stretches. But to count as hyperbolic it has to be larger in size than ε₂ in both, and no such range is 0.05 eV wide. Within that stretch it comes nearest at 4.95 eV, where ε is −0.86 + 6.8i across c and 0.68 + 5.4i along c."]}, "run_times": {"this_property": ["r²SCAN single point with independent-particle optics (9 atoms, 588 k-points, 149 bands, k·p interpolation between the k-points): 2.2 min on 4 vCPUs (AMD EPYC)."]}}